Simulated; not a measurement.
{"material": "amorphous Hf₀.₇La₀.₃O₁.₅₉N₀.₁₈ on 4H-SiC", "family": "amorphous insulators on GaN and silicon carbide", "design": {"channel": "4H-SiC", "host": "Hf", "guest": "La", "share": 0.3, "nitrogen": 0.1}, "what": "one cell of amorphous Hf₀.₇La₀.₃O₁.₅₉N₀.₁₈", "formula": "Hf24La10N6O54", "method": "Quenched from the melt with the learned potential PET-MAD, which also gave the vibrations, and relaxed with its cell in r²SCAN (our DFT code). The gap with vibrations is from one snapshot, so its difference from the gap at rest is noisy. A gap is at Γ. It passes over one filled level for every 20 anions, and up to as many empty ones that are spread over fewer than ten atoms. The optical permittivity is from r²SCAN in VASP.", "check_against_measurements": {"summary": "Barriers for holes were compared with 18 photoemission values from three groups, mostly of simple oxides on GaN. A change of insulator within one group's values was 0.63 eV off, against 1.03 eV for predicting no change, but among the metal oxides alone it was hardly better than predicting no change. Barriers for electrons failed the same check (1.6 eV off, no better than no change), and oxynitrides, the interface's own dipole and the other properties are unchecked.", "properties": {"barrier for holes": {"bar": "missed, with an error in a change of 0.63 eV, where 0.5 was allowed and predicting no change gives 1.03", "least_change_taken_as_resolved": "0.65 eV"}}, "failed": {"barrier for electrons": "an error in a change of 1.63 eV, against a bar of 0.50 and 1.60 for predicting no change"}}, "known_limit": "Against 12 measured cases on GaN and SiC, ten of this method's conduction edges were within about 0.8 eV, as often high as low. MgO's was about 3 eV too low, and that of an oxide of Al and Ti 1.5 eV too high. So a change in the barrier for electrons between insulators was no better than predicting none.", "caveats": ["By our own rule, a cell is partly crystallised if its cations' strongest Bragg peak is over half a perfect crystal's. Glassy ones have 0.15 to 0.4 of it, and some lie between.", "The hybrid's gaps of these glasses can miss those of real films by about 2 eV either way. Silica's is 9.9 eV against a measured 8.9 (Afanas'ev and Stesmans, 2000), and MgO's barriers on GaN are 2.3 eV for holes and 0.1 for electrons, against a measured 1.2 and 2.8 (Supardan and colleagues, 2019)."], "quench_ps": 13.8, "partly_crystallised": false, "density_g_cm3": 8.276, "optical_permittivity_zz": 4.534, "gap_ev": {"r2scan": 3.986, "hse06": 4.861, "dielectric_dependent_pbe0": 5.359, "dielectric_dependent_pbe0_with_vibrations": 5.18}, "cations": {"Hf": {"anions_around": 5.792, "median_bond_angstrom": 2.09}, "La": {"anions_around": 7.2, "median_bond_angstrom": 2.508}}, "largest_force_left_ev_angstrom": 0.057, "structure_from_learned_potential": {"lattice_angstrom": [[10.98, 0.0, 0.0], [0.0, 10.98, 0.0], [0.0, 0.0, 10.98]], "sites_fractional": [["O", 0.6789, 0.8315, 0.7562], ["O", 0.1972, 0.954, 0.9298], ["O", 0.3394, 0.5127, 0.6751], ["Hf", 0.2127, 0.2813, 0.7972], ["O", 0.6916, 0.106, 0.0123], ["Hf", 0.7865, 0.9604, 0.3805], ["Hf", 0.809, 0.7148, 0.8562], ["Hf", 0.8488, 0.4536, 0.302], ["O", 0.4744, 0.7413, 0.1701], ["O", 0.6998, 0.7738, 0.0054], ["O", 0.8745, 0.2939, 0.9877], ["N", 0.7989, 0.5341, 0.8781], ["La", 0.9592, 0.3357, 0.5814], ["Hf", 0.3644, 0.1038, 0.3087], ["Hf", 0.5472, 0.6644, 0.0218], ["O", 0.6396, 0.5462, 0.1258], ["O", 0.3908, 0.2142, 0.8263], ["O", 0.3034, 0.0139, 0.6777], ["N", 0.0706, 0.1643, 0.7134], ["Hf", 0.9396, 0.1697, 0.8492], ["Hf", 0.2855, 0.8034, 0.1421], ["O", 0.9123, 0.7443, 0.7024], ["O", 0.7837, 0.3726, 0.4545], ["O", 0.1756, 0.6452, 0.8211], ["O", 0.4976, 0.192, 0.2143], ["O", 0.713, 0.6039, 0.6177], ["O", 0.1928, 0.439, 0.1967], ["La", 0.8783, 0.7512, 0.1655], ["O", 0.7826, 0.6114, 0.3628], ["O", 0.2518, 0.7548, 0.3259], ["Hf", 0.1137, 0.0803, 0.077], ["O", 0.9415, 0.0534, 0.004], ["O", 0.1045, 0.4181, 0.7301], ["O", 0.7703, 0.8486, 0.528], ["O", 0.0197, 0.4344, 0.3484], ["Hf", 0.3635, 0.4017, 0.5002], ["La", 0.0576, 0.529, 0.9748], ["O", 0.416, 0.5376, 0.0225], ["O", 0.6153, 0.342, 0.9252], ["O", 0.5164, 0.3192, 0.5801], ["O", 0.5073, 0.7226, 0.509], ["La", 0.383, 0.366, 0.137], ["La", 0.6293, 0.2391, 0.3867], ["N", 0.0063, 0.1807, 0.1995], ["O", 0.7578, 0.3282, 0.1995], ["La", 0.0625, 0.873, 0.7557], ["Hf", 0.8666, 0.6806, 0.5269], ["La", 0.3501, 0.8563, 0.5185], ["O", 0.4158, 0.8038, 0.7233], ["O", 0.1131, 0.2129, 0.9386], ["La", 0.6758, 0.4135, 0.7228], ["Hf", 0.1254, 0.2859, 0.2872], ["Hf", 0.4453, 0.1504, 0.6325], ["O", 0.8309, 0.2747, 0.7406], ["Hf", 0.3562, 0.9233, 0.8522], ["O", 0.7624, 0.0902, 0.511], ["Hf", 0.1548, 0.103, 0.5639], ["Hf", 0.5707, 0.7129, 0.6785], ["O", 0.3828, 0.9545, 0.2029], ["O", 0.1777, 0.7579, 0.6032], ["Hf", 0.0889, 0.8803, 0.3652], ["O", 0.2466, 0.1835, 0.1666], ["Hf", 0.5614, 0.1628, 0.8965], ["Hf", 0.1576, 0.5807, 0.6375], ["O", 0.4722, 0.009, 0.9547], ["Hf", 0.3417, 0.5741, 0.8555], ["Hf", 0.7518, 0.4308, 0.0221], ["Hf", 0.7389, 0.9899, 0.6655], ["N", 0.473, 0.0763, 0.4634], ["N", 0.6008, 0.1004, 0.7302], ["O", 0.2269, 0.527, 0.4641], ["O", 0.8788, 0.0079, 0.7715], ["Hf", 0.8399, 0.1665, 0.1239], ["O", 0.3024, 0.2799, 0.3702], ["O", 0.5351, 0.6061, 0.8257], ["La", 0.5868, 0.9629, 0.1351], ["O", 0.9848, 0.552, 0.5742], ["N", 0.0053, 0.7096, 0.3696], ["O", 0.0444, 0.9534, 0.5358], ["O", 0.4761, 0.4505, 0.3634], ["Hf", 0.141, 0.5949, 0.307], ["O", 0.1538, 0.6663, 0.1287], ["O", 0.2824, 0.2556, 0.6092], ["O", 0.23, 0.0076, 0.406], ["O", 0.7292, 0.0859, 0.2577], ["O", 0.1419, 0.9199, 0.1776], ["O", 0.0733, 0.2162, 0.4518], ["O", 0.9345, 0.9361, 0.2876], ["La", 0.574, 0.6394, 0.3323], ["O", 0.9545, 0.7399, 0.9564], ["O", 0.8976, 0.5294, 0.1313], ["O", 0.7005, 0.8374, 0.2743], ["O", 0.2531, 0.4243, 0.9168], ["O", 0.3686, 0.765, 0.9606]]}, "structure_after_r2scan": {"lattice_angstrom": [[11.293, -0.08, 0.201], [-0.08, 10.902, -0.137], [0.201, -0.137, 10.795]], "sites_fractional": [["O", 0.6751, 0.838, 0.756], ["O", 0.1933, 0.9599, 0.9255], ["O", 0.3341, 0.5198, 0.6721], ["Hf", 0.2146, 0.2869, 0.804], ["O", 0.6926, 0.1038, 0.0052], ["Hf", 0.7869, 0.959, 0.3772], ["Hf", 0.8032, 0.7194, 0.8573], ["Hf", 0.8539, 0.4448, 0.3031], ["O", 0.4777, 0.7332, 0.1679], ["O", 0.6894, 0.775, 0.0033], ["O", 0.8767, 0.2951, 0.9867], ["N", 0.7864, 0.5383, 0.8782], ["La", 0.9637, 0.3361, 0.5809], ["Hf", 0.3662, 0.1021, 0.3058], ["Hf", 0.5505, 0.6488, 0.0188], ["O", 0.6304, 0.5334, 0.1251], ["O", 0.3893, 0.2177, 0.8351], ["O", 0.3054, 0.0149, 0.6791], ["N", 0.0744, 0.1696, 0.7157], ["Hf", 0.9401, 0.171, 0.8462], ["Hf", 0.2852, 0.7999, 0.1456], ["O", 0.907, 0.7496, 0.7016], ["O", 0.7859, 0.3695, 0.4611], ["O", 0.1715, 0.6549, 0.82], ["O", 0.4992, 0.1894, 0.2104], ["O", 0.7094, 0.6054, 0.6153], ["O", 0.2072, 0.4377, 0.2066], ["La", 0.8921, 0.7455, 0.1707], ["O", 0.7882, 0.6053, 0.3603], ["O", 0.2496, 0.7494, 0.3286], ["Hf", 0.1112, 0.0794, 0.0752], ["O", 0.9437, 0.0505, 0.0017], ["O", 0.1002, 0.4218, 0.7348], ["O", 0.7783, 0.85, 0.5273], ["O", 0.0203, 0.4325, 0.3467], ["Hf", 0.3627, 0.4036, 0.5018], ["La", 0.0522, 0.5288, 0.9613], ["O", 0.4109, 0.5352, 0.0175], ["O", 0.6175, 0.3408, 0.9267], ["O", 0.5141, 0.324, 0.5794], ["O", 0.517, 0.736, 0.5051], ["La", 0.3943, 0.372, 0.1503], ["La", 0.6302, 0.2356, 0.3858], ["N", 0.0028, 0.1885, 0.1987], ["O", 0.7557, 0.3248, 0.2019], ["La", 0.059, 0.8742, 0.7596], ["Hf", 0.8689, 0.6801, 0.5265], ["La", 0.3515, 0.8545, 0.5163], ["O", 0.4128, 0.7996, 0.7242], ["O", 0.1142, 0.2167, 0.944], ["La", 0.6763, 0.4102, 0.7167], ["Hf", 0.1299, 0.2846, 0.287], ["Hf", 0.4455, 0.154, 0.6358], ["O", 0.8349, 0.2733, 0.7393], ["Hf", 0.3522, 0.9254, 0.8526], ["O", 0.7555, 0.0917, 0.5085], ["Hf", 0.1632, 0.1054, 0.5662], ["Hf", 0.5717, 0.717, 0.6766], ["O", 0.3864, 0.947, 0.2022], ["O", 0.1745, 0.7602, 0.598], ["Hf", 0.0896, 0.8808, 0.3724], ["O", 0.2441, 0.175, 0.1686], ["Hf", 0.5587, 0.1619, 0.902], ["Hf", 0.1548, 0.582, 0.6374], ["O", 0.4693, 0.0059, 0.9553], ["Hf", 0.3371, 0.5882, 0.8553], ["Hf", 0.7517, 0.4268, 0.0215], ["Hf", 0.7386, 0.9954, 0.6674], ["N", 0.4692, 0.0776, 0.4618], ["N", 0.5974, 0.1063, 0.7285], ["O", 0.2237, 0.5199, 0.4647], ["O", 0.8765, 0.0116, 0.7677], ["Hf", 0.8419, 0.164, 0.1217], ["O", 0.3056, 0.2786, 0.3704], ["O", 0.529, 0.6057, 0.8198], ["La", 0.5912, 0.9517, 0.1279], ["O", 0.9845, 0.5548, 0.579], ["N", 0.0048, 0.7093, 0.3703], ["O", 0.0486, 0.9583, 0.5433], ["O", 0.4752, 0.4535, 0.3611], ["Hf", 0.1412, 0.5919, 0.3078], ["O", 0.1468, 0.6602, 0.1289], ["O", 0.2866, 0.2575, 0.6151], ["O", 0.2343, 0.0033, 0.4069], ["O", 0.7306, 0.0797, 0.2524], ["O", 0.1453, 0.9171, 0.1787], ["O", 0.0847, 0.2158, 0.4541], ["O", 0.9402, 0.9373, 0.2962], ["La", 0.5859, 0.6399, 0.33], ["O", 0.9467, 0.7415, 0.9536], ["O", 0.8929, 0.525, 0.1291], ["O", 0.7079, 0.8311, 0.27], ["O", 0.2428, 0.4386, 0.9139], ["O", 0.3558, 0.7657, 0.9616]]}, "run_times": ["r²SCAN and HSE06 on the channel's crystal in our DFT code (8 atoms): 8 s on 16 vCPUs (Intel Xeon).", "melt, quench and vibrations of the glass with PET-MAD, 6 runs (94 atoms): 1,290 to 2,328 s each on 4 vCPUs (AMD EPYC, Intel Xeon).", "r²SCAN relaxation of the glass in our DFT code, 6 runs (94 atoms): 141 to 1,200 s each on 16 vCPUs (AMD EPYC, Intel Xeon).", "levels of the glass in our DFT code, once with HSE06 and twice with dielectric-dependent PBE0, 6 runs (94 atoms): 397 to 1,052 s each on 16 vCPUs (AMD EPYC, Intel Xeon).", "melt and quench of the insulator on the channel with PET-MAD, 10 runs (271 atoms): 1,220 to 4,034 s each on 16 vCPUs (AMD EPYC).", "r²SCAN relaxation of the stack in our DFT code, 10 runs (367 atoms): 271 to 783 s each on 16 vCPUs (AMD EPYC, Intel Xeon)."]}